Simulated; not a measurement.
{"formula": "MnN4H8Cl2", "space_group": "C2/m", "property": "band gap and magnetic moments under pressure", "method": {"name": "r²SCAN+rVV10, from cells of slightly less and more volume with the shape and atoms relaxed, at 0 K", "program": "dft", "known_error": "In our tests of r²SCAN on nine mostly stiff crystals without moments, the gap's dE/d ln V was on average 1.0 eV from the measured one and its dE/dP 7 meV per GPa, though a soft crystal's error per GPa can be many times that, and those tests say nothing of a magnet's slopes."}, "notes": ["Its molecules, chains or layers are only weakly bound to one another, so the modulus, and any slope per GPa, is rough.", "The remaining notes are on the crystal's structure and ground state.", "Without a U, the gap in r²SCAN+rVV10 of a compound with moments on an open d shell can be several times too narrow.", "r²SCAN+rVV10 can choose the wrong magnetic order, or give one to a crystal that really has none."], "structure": {"cell": {"a": 8.927, "b": 7.96, "c": 4.25, "beta": 107.17}, "sites": [["Mn", "2a", 0, 0, 0], ["N", "8j", 0.0518, 0.1982, 0.3979], ["H", "8j", 0.0531, 0.3151, 0.2993], ["H", "8j", 0.1607, 0.1749, 0.5547], ["Cl", "4i", 0.2896, 0, 0.0265]], "relaxed_in": "r²SCAN+rVV10", "starting_structure": "a measured one from the Crystallography Open Database"}, "values": {"gap_slope_with_pressure_meV_per_GPa": -73.4, "gap_slope_with_log_volume_eV": 2.08, "least_direct_gap_slope_with_log_volume_eV": 2.11, "log_moment_slope_with_log_volume": 0.02, "hydrostatic_bulk_modulus_GPa": 28.3}, "ground_state": {"method": "r²SCAN+rVV10", "program": "dft", "energy_above_hull_meV_per_atom": 145, "band_gap_eV": 3.0, "magnetic_order": "antiferromagnetic"}, "notes_on_the_results": {"notes": ["With 2% less and more volume (steps of 0.02 in ln V), and the shape and atoms relaxed, in the same magnetic order, the pressure changes by +0.61 and −0.52 GPa, which is a bulk modulus of 28.3 GPa. Each 1% of volume changes a by 0.30%, b by 0.44% and c by 0.21%, and the angles too.", "The r²SCAN+rVV10 gap changes by −44 meV when squeezed and by +39 meV when stretched, so dE/d ln V is 2.08 eV and dE/dP is −73.4 meV per GPa.", "The least direct gap changes by −45 meV when squeezed and by +40 meV when stretched, so its dE/d ln V is 2.11 eV and its dE/dP is −74.5 meV per GPa.", "The integral of the spin density's size, which is 0.33 μB per atom, changes by −0.04% when squeezed and by +0.04% when stretched, so d ln m/d ln V is 0.02."]}, "run_times": {"this_property": ["r²SCAN+rVV10 relaxation in a fixed cell, 11 runs (30 atoms, 144 k-points, spin-polarised): from 22 s (1 step) to 78 s (6 steps) on 16 vCPUs, summing to 9.5 min.", "r²SCAN+rVV10 single point with band energies, 3 runs (30 atoms, 144 k-points, bands at 67 k-points, spin-polarised): 18 to 51 s each on 16 vCPUs, summing to 95 s.", "Together these used 3.0 vCPU-hours."]}}